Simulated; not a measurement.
{"formula": "CaZnV2O6", "space_group": "P-1", "property": "magnetic ground state among collinear orders", "method": {"name": "r²SCAN+U (U = 1 eV on V)", "program": "dft", "known_error": "On oxides and halides with a U in our tests, it told rightly whether a magnet has a net moment or is an antiferromagnet in 158 of 184, missed measured ordered moments by 0.3 μB on average, and gave an order to 10 of 11 that really have none. Its competing phases and elements may have used any of our builds. Put on one zero, their energies agreed within 0.13 meV per atom in nine of ten, but about one magnetic run in fifty ended in another state."}, "notes": ["The moments are spins alone, and a site's is that within a sphere whose radius is about 0.4 of its atom's shortest bond.", "A label such as V2 counts that element's sites, in the structure's order.", "A U can give moments to a compound with one d electron that really has none, as it does the metal SrVO₃, and VO₂, whose ions really pair.", "With a U, an order of the d orbitals can distort a crystal far more than it really does."], "caution": "Some of these results are doubtful; see the notes after them.", "values": {"magnetic_order": "ferromagnetic", "kind_of_order_is_decided_in_this_method": false, "net_moment_μB_per_formula_unit": 2.0, "magnetisation_T": 0.17, "site_moments_μB": {"V2": 0.77, "V1": 0.72, "O5": -0.05, "O1": -0.03}, "list_of_orders": [{"order": "parallel spins", "energy_meV_per_magnetic_atom": 0}, {"order": "spins opposed in none of the V2–V2 pairs at 3.07 Å, none of the V1–V2 pairs at 3.32 Å, none at 3.44 Å, none at 3.51 Å, all of the V1–V1 pairs at 4.83 Å and all of the V2–V2 pairs at 4.95 Å", "energy_meV_per_magnetic_atom": 0.6}, {"order": "spins opposed in none of the V2–V2 pairs at 3.07 Å, none of the V1–V2 pairs at 3.32 Å, none at 3.44 Å, none at 3.51 Å, none of the V1–V1 pairs at 4.83 Å and all of the V2–V2 pairs at 4.95 Å", "energy_meV_per_magnetic_atom": 0.6}, {"order": "spins opposed in all of the V2–V2 pairs at 3.07 Å, all of the V1–V2 pairs at 3.32 Å, none at 3.44 Å, none at 3.51 Å, all of the V1–V1 pairs at 4.83 Å and all of the V2–V2 pairs at 4.95 Å", "energy_meV_per_magnetic_atom": 11.9}]}, "structure": {"cell": {"a": 6.01, "b": 6.882, "c": 7.212, "alpha": 96.79, "beta": 106.15, "gamma": 106.65}, "sites": [["Ca", "2i", 0.2185, 0.0642, 0.3716], ["Zn", "2i", 0.2674, 0.8195, 0.7193], ["V", "2i", 0.1916, 0.5838, 0.2527], ["V", "2i", 0.3178, 0.2769, 0.9348], ["O", "2i", 0.0102, 0.7218, 0.1266], ["O", "2i", 0.0641, 0.347, 0.3123], ["O", "2i", 0.2096, 0.0821, 0.696], ["O", "2i", 0.3554, 0.775, 0.4758], ["O", "2i", 0.4009, 0.1438, 0.1121], ["O", "2i", 0.4018, 0.5543, 0.1141]], "relaxed_in": "r²SCAN+U (U = 1 eV on V)", "starting_structure": "a calculated one from the Alexandria database"}, "ground_state": {"method": "r²SCAN+U", "program": "dft", "energy_above_hull_meV_per_atom": 98}, "notes_on_the_results": {"notes": ["By their coarse meshes of k-points, the list's energies can be several meV off.", "The crystal's relaxation moved far from the starting structure.", "The crystal's relaxation began in space group C2/c with 20 atoms in the primitive cell, and didn't keep that symmetry.", "The magnetic order is undecided, since the lowest states are too close to rank with confidence. One of them has opposed spins and no net moment, and the values are for another.", "This is the lowest state found from 28 collinear starts. The list's distances and energies, per V, are from rougher runs with fewer k-points, on one structure close to the final one. In the rougher runs, an opposed order at +0.6 meV per V has a gap in r²SCAN+U that is 0.08 eV wider than parallel spins'. The list leaves out further states, from +14.4 up.", "Parallel spins gain 30 meV per V by a distortion that changes the crystal's symmetry, to which an opposed order led.", "The electrons with a U may settle in several states, and this is the lowest that a search found in this cell. The orbitals with a U have less symmetry than the starting structure, and the atoms were free to follow."]}}